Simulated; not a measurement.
{"formula": "Rb3Ta2AsS11", "space_group": "Cc", "property": "relaxed structure and ground state", "method": {"name": "BLYP", "program": "dft", "in_general": "The crystal is relaxed with density functional theory in a plane-wave PAW code, using BLYP, a GGA functional, with spin. DFT starts from a learned potential's guess (PET-MAD or PET-OMat) where that lies near the starting structure, and from the starting structure too where the guess goes far. A few collinear magnetic orders are tried wherever a moment survives, and the relaxation keeps the starting symmetry unless such an order lowers it. All this is at 0 K, for perfectly ordered crystals, without zero-point energy, spin–orbit coupling, a Hubbard U or long-range dispersion forces."}, "structure": {"cell": {"a": 15.259, "b": 13.917, "c": 10.211, "beta": 97.48}, "sites": [["Rb", "4a", 0, 0.0683, 0], ["Rb", "4a", 0.1335, 0.4034, 0.7593], ["Rb", "4a", 0.2542, 0.0639, 0.644], ["Ta", "4a", 0.2026, 0.2298, 0.2767], ["Ta", "4a", 0.396, 0.2937, 0.1029], ["As", "4a", 0.468, 0.1543, 0.8501], ["S", "4a", 0.0332, 0.1606, 0.6866], ["S", "4a", 0.1092, 0.2897, 0.0761], ["S", "4a", 0.1201, 0.344, 0.4129], ["S", "4a", 0.1426, 0.0888, 0.3279], ["S", "4a", 0.2177, 0.2025, 0.0367], ["S", "4a", 0.3096, 0.442, 0.0361], ["S", "4a", 0.3074, 0.3998, 0.234], ["S", "4a", 0.3217, 0.2587, 0.4667], ["S", "4a", 0.366, 0.1808, 0.309], ["S", "4a", 0.4111, 0.3047, 0.8603], ["S", "4a", 0.4214, 0.1149, 0.0519]], "relaxed_in": "BLYP", "starting_structure": "a measured one from the Crystallography Open Database", "before_relaxation": {"space_group": "Cc", "cell": {"a": 14.44, "b": 12.801, "c": 9.569, "beta": 99.29}, "sites": [["Rb", "4a", 0, 0.0663, 0], ["Rb", "4a", 0.1193, 0.4194, 0.7569], ["Rb", "4a", 0.2507, 0.0773, 0.6703], ["Ta", "4a", 0.2014, 0.2295, 0.277], ["Ta", "4a", 0.3872, 0.2915, 0.0916], ["As", "4a", 0.4683, 0.1561, 0.8298], ["S", "4a", 0.0332, 0.1669, 0.6801], ["S", "4a", 0.0978, 0.3037, 0.073], ["S", "4a", 0.1197, 0.3425, 0.4296], ["S", "4a", 0.1335, 0.0831, 0.33], ["S", "4a", 0.2045, 0.2077, 0.0213], ["S", "4a", 0.3, 0.4543, 0.0349], ["S", "4a", 0.306, 0.4042, 0.241], ["S", "4a", 0.3334, 0.2501, 0.4741], ["S", "4a", 0.3675, 0.1667, 0.303], ["S", "4a", 0.4019, 0.3134, 0.838], ["S", "4a", 0.4046, 0.1026, 0.0206]]}}, "values": {"volume_Å3_per_atom": 31.62, "density_g_per_cm3": 3.23, "formation_energy_eV_per_atom": -0.895, "band_gap_eV": 1.86, "least_direct_gap_eV": 1.91, "magnetic_order": "none"}, "measured": ["Measured at 100 K: a = 14.440 Å, b = 12.801 Å, c = 9.569 Å and β = 99.29° (Bera et al., Journal of the American Chemical Society, 2008; COD 4101694). The relaxed volume is 23.2% larger. In the measured cell, the relaxed fractional coordinates put the farthest atom 0.33 Å from its measured place. One Rb atom's nearest As in the measured crystal lies at 3.86 Å, and in the relaxed one those two lie 4.48 Å apart. One Ta atom's 7 nearest S in the measured crystal lie at a mean of 2.48 Å, and in the relaxed one the same atoms lie at a mean of 2.54 Å. Either the calculation or the measurement may be at fault, since published coordinates are often much less sure than the cell."], "notes_on_the_results": {"notes": ["Relaxed Rb₃Ta₂AsS₁₁: space group Cc, 34 atoms in the primitive cell, 31.62 Å³ per atom, 3.23 g/cm³", "Neighbours: Rb1 has 10 S at 3.46 to 4.10 Å [2 more S at 4.37 to 4.45 Å]. Rb2 has 11 S at 3.61 to 4.44 Å [1 more S at 4.66 Å]. Rb3 has 7 S at 3.43 to 4.07 Å and 1 As at 3.86 Å [1 more S at 4.33 Å]. Ta1 has 7 S (6 at 2.25 to 2.57 and 1 at 2.92 Å) [distorted TaS₇ pentagonal bipyramid]. Ta2 has 7 S at 2.25 to 3.00 Å [distorted TaS₇ pentagonal bipyramid]. As has 3 S (1 at 2.27 and 2 at 2.33 Å) and 1 Rb at 3.86 Å. S1 and S4 have 1 Ta at 2.25 Å and 4 Rb at 3.43 to 3.76 Å. S2 and S8 have 1 S at 2.12 to 2.13 Å, 1 Ta at 2.48 to 2.51 Å (S–S–Ta 66 to 67°) and 2 Rb at 3.49 to 3.66 Å. S3 and S11 have 1 As at 2.33 Å, 1 Ta at 2.55 to 2.58 Å (As–S–Ta 91 to 114°) and 2 Rb at 3.61 to 3.87 Å. S5 has 1 S at 2.13 Å, 2 Ta at 2.52 and 3.00 Å and 3 Rb (1 at 3.79, 1 at 3.89 and 1 at 4.07 Å). S6 has 1 S at 2.11 Å, 1 Ta at 2.50 Å (S–S–Ta 65°) and 3 Rb (1 at 3.46, 1 at 3.68 and 1 at 4.32 Å). S7 has 1 S at 2.11 Å, 2 Ta at 2.50 and 2.92 Å and 2 Rb at 3.76 and 3.85 Å. S9 has 1 S at 2.12 Å, 2 Ta at 2.57 and 2.71 Å and 1 Rb at 4.07 Å. S10 has 1 As at 2.27 Å, 1 Ta at 2.52 Å (As–S–Ta 94°) and 1 Rb at 4.10 Å. The shortest Ta–Ta distance is 3.74 Å.", "Formation energy: −0.895 eV per atom, from bcc Rb (space group Im-3m), bcc Ta (space group Im-3m), grey As (space group R-3m) and orthorhombic S₈ (space group Fddd).", "Magnetism: no moments survive from a start with parallel spins.", "Band gap (BLYP): 1.86 eV, indirect, from a point near k = (0, 0.5, 0) to a point near k = (0.88, 0.03, −0.54). The least direct gap is 1.91 eV, at a point near k = (0.79, 0.06, −0.49). Here k is in the reciprocal axes of the conventional cell."]}, "run_times": {"this_calculation": ["The learned potential PET-MAD, first guess at the structure, which DFT may not use (34 atoms): 19 s on 4 vCPUs (AMD EPYC).", "BLYP single point (34 atoms, 12 k-points, spin-polarised): 38 s on 4 vCPUs (AMD EPYC).", "BLYP single point (34 atoms, 48 k-points): 49 s on 16 vCPUs (AMD EPYC).", "BLYP relaxation, 2 runs (34 atoms, 12 k-points): 8 s (2 steps) and 23 s (11 steps) on 16 vCPUs (AMD EPYC).", "BLYP single point with band energies, 3 runs (34 atoms, 12 k-points): from 22 s (bands at 29 k-points) to 25 s (bands at 30 k-points) on 16 vCPUs (AMD EPYC), summing to 69 s.", "Together these used 44 vCPU-minutes."]}}